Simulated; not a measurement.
{"formula": "NiCo2AsO6", "space_group": "R3", "property": "Bader charges", "method": {"name": "r²SCAN+U (U = 2.4 eV on Ni and 2.3 eV on Co), with Bader's analysis of the density", "program": "our DFT code", "known_error": "In our tests on over 100 crystals, our DFT code's and VASP's mean charges of an element differed by 0.01 e in the median, and by about 0.3 e at most, in perchlorates, where our DFT code's match a calculation with all the electrons."}, "notes": ["Sites are numbered by element in the order of the structure's list, and are given only where an element's atoms differ by 0.05 e or more.", "A Bader charge is not an oxidation state: in a salt it's usually smaller, and in an alloy it also counts how the atoms share the space.", "Our own script averages the atoms' charges, and gives any maximum of the density on a bond between two like atoms of a non-metal or metalloid to those atoms.", "The remaining notes are on the crystal's structure and ground state.", "In our tests on oxides, the gap in r²SCAN with a U missed measured ones by 0.5 eV on average, and was about as often too wide as too narrow.", "r²SCAN+U can choose the wrong magnetic order, or give one to a crystal that really has none."], "structure": {"cell": {"a": 4.903, "c": 13.697}, "sites": [["Ni", "3a", 0, 0, 0], ["Co", "3a", 0, 0, 0.1985], ["Co", "3a", 0, 0, 0.721], ["As", "3a", 0, 0, 0.5173], ["O", "9b", 0.006, 0.375, 0.7815], ["O", "9b", 0.0401, 0.6813, 0.2666]], "relaxed_in": "r²SCAN+U (U = 2.4 eV on Ni and 2.3 eV on Co)", "starting_structure": "a calculated one from the Alexandria database"}, "values": {"mean_charges_e": {"Ni": 1.37, "Co": 1.47, "As": 2.82, "O": -1.19}, "charges_of_unlike_sites_e": {"Co1": 1.52, "Co2": 1.42}, "mean_basin_volumes_Å3": {"Ni": 8.8, "Co": 8.1, "As": 6.0, "O": 10.7}}, "ground_state": {"method": "r²SCAN+U", "program": "our DFT code", "energy_above_hull_meV_per_atom": 41, "magnetic_order": "antiferromagnetic"}, "run_times": {"this_property": ["Our DFT code, r²SCAN+U single point with Bader charges (20 atoms, 256 k-points, spin-polarised): 82 s on 16 vCPUs (AMD EPYC)."]}}